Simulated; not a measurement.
{"what": "the Zr 3d XPS line, atom by atom", "series": ["the Zr 3d line in this stack, by the atom's bonds and depth, with typical atoms of the commonest and the most unlike bondings", "the core lines of HfO₂/SiO₂ on Si(001) and of stacks of the same bonding, by the high-κ layer's share of Zr"], "stack": "ZrO₂/SiO₂ on Si(001)", "model": "The clean cell has 289 atoms and is 10.9 × 10.9 Å in the plane. It repeats 16 Å of Si, 6 Å of amorphous SiO₂, 10 Å of amorphous ZrO₂ and 6 Å of amorphous SiO₂, with no vacuum. The cell is a periodic stack of 16 Å of Si(001), at its own r²SCAN lattice in the plane, and 10 Å of amorphous ZrO₂, of about 5.5 g/cm³, with 6 Å of amorphous SiO₂ between them on each side. The channel's two faces have 24 Si–O and 4 Si–H bonds, and 2 Si–Si between their own atoms. The film has just enough oxygen to close every shell. The learned potentials NEP89 and PET-MAD melted the film and cooled it over about 160 ps, with restraints that kept the faces' chosen bonds, the layers and a small dipole, and kept it from crystallising. It was chosen from several such quenches for a clean gap and a weak field in the channel, in r²SCAN, as HfO₂/SiO₂ on Si(001), whose elements were then changed. r²SCAN made and undid 12 defects in it, to let it settle, and relaxed its atoms and its period. A real interface has many local structures, and this is only one model.", "method": "XPS binding energies by ΔSCF in VASP 6.6.1, with plane waves to 420 eV and PAW potentials, in the screened hybrid HSE06, the meta-GGA r²SCAN and the GGA PBEsol, each self-consistent. A binding energy is the total energy with one core electron taken from one atom, less the ground state's, with the atoms held. The valence electrons relax about the hole. The hole is spherical and has no spin, and the other core electrons are frozen, so there are no multiplets, spin–orbit splittings, satellites or widths. The structures were relaxed beforehand in our DFT code's HSE06. The runs have the one k-point (¼, ¼, ¼). The electron leaves the cell, and the hole's periodic images are removed by this study's own solution of Komsa and Pasquarello's model, with the layers' calculated optical permittivities. That leaves a lone hole at its nearest interface, with the thick layer on each side going on for ever, and with any layer of under 8.5 Å between them as it is. No layer has free carriers. The PAW files are H, O, Si_GW and Zr_sv. VASP's warning from BRMIX comes once, as a charged cell's run starts from neutral atoms' densities, and is harmless there. Where mixing didn't settle, a run went on by direct minimisation, and any error from FEXCP is that first try's.", "known_errors": "Against measurements, this study's HSE06 values (r²SCAN's at metals) were off on average by 0.32 eV (28.4%) in 55 shifts of atoms at interfaces or defects (with the right sign in 50 of the 51 of 0.3 eV or more), 0.33 eV (12.1%) in 16 shifts between layers (with the right sign in 16 of the 16 of 0.3 eV or more) and 0.42 eV (42% of a typical shift of 1 eV) in 38 lines counted from another element's or from a metal's Fermi level. Our marks are 25% with nine right signs in ten for each of the first two groups, and 0.5 eV for the third. By those, the first misses. Without GeO₂'s values, whose miss led us to change Ge's PAW file, the first group was 0.29 eV (26.6%) off, and the first misses. 49 more measured values have no calculated one. A measured peak's assignment to a bonding is itself often inferred, and some were measured on another shell, as Ga's and Ge's 3d. As a test of the frozen core, HSE06's shifts between gas molecules were set against all-electron ΔSCF in PySCF: Zr 3d was, in one shift, 0.09 eV (4%) too large. In r²SCAN, a cell of twice the area moved six shifts in three clean stacks by up to 0.04 eV (4% of a shift of 1 eV), and a 4 × 4 mesh of k-points by up to 0.01. A shift between two layers includes this model's interface dipole. Its error can only be judged from the band offsets, which have the functional's own error too. In our DFT code's HSE06 its barrier for holes from Si into amorphous SiO₂, as a mean over its interfaces, is 0.61 eV (14%) under the median of 4 laboratories' measurements.", "notes": ["A hole and its periodic images can pull an empty level under the filled ones, and the lowest state then has electrons in that level, which sudden photoemission need not put there. Where that happened or was likely, or the run didn't settle, the value is instead that of the state which direct minimisation reaches from the ground state's orbitals, with no empty bands, of which VASP warns. That is so in HSE06, r²SCAN and PBEsol for Zr174, Zr141, Zr136, Zr208, Zr204, Zr278 and Zr266, and in HSE06 and r²SCAN for Zr140.", "No value is given where a run didn't converge or gave no result. That is so in PBEsol for Zr140."], "conventions": "A shift is positive where the binding energy is higher, and counts from a layer's mean line in the clean stack: Zr 3d from that of the amorphous ZrO₂. A mean line is that of the layer's regular inner atoms, with their mean initial state and the mean screening of up to three of them. A shift's initial-state part is that of the core's Kohn–Sham level in the ground state, and its final-state part is the rest, which comes from how the hole is screened. Each binding energy is calculated as a difference from the same line in a gas. A shift uses no measured value. The valence edge of Si is its bulk's, at the layer's middle in the clean stack, in each functional's own bands, and a crystal's includes spin–orbit coupling. Its distance from this cell's last filled level is our DFT code's, with r²SCAN's for PBEsol. A measurement from the Fermi level is higher by that level's height over the edge. An IAO charge is an atom's charge in our DFT code's intrinsic atomic orbitals, in HSE06, without the hole. Atoms keep their numbers in the clean stack. A depth counts from the plane that divides two layers, which an interface's own atoms can lie on either side of. Interface 1 is the upper (001) face of Si under SiO₂. Interface 2 is the first interface of SiO₂ with ZrO₂. Interface 3 is the second interface of SiO₂ with ZrO₂. Interface 4 is the lower (001) face of Si under SiO₂.", "mean_lines": [{"line": "Zr 3d", "layer": "amorphous ZrO₂", "inner_atoms": 15, "of_which_a_hole_counts_in_the_mean": 3, "shift_eV": "the zero", "Zr 3d binding energy from the valence edge of Si, less that of gaseous ZrF₄ from the vacuum, eV": {"HSE06": -8.75, "r²SCAN": -8.44, "PBEsol": -8.33}, "standard_deviation_of_their_initial_state_shifts_in_PBEsol_eV": 0.2, "slope_of_the_layer's_initial_state_shifts_along_z_in_PBEsol_eV_per_nm": 0.16, "part of the line that is screening by the other layers, in the continuum model, eV": 0.01}], "atoms_with_a_hole": [{"atom": "Zr140", "place": "0.7 Å into the amorphous SiO₂ from interface 2", "bonds_angstrom": {"O201": 1.963, "O173": 2.02, "O252": 2.02, "O286": 2.045, "O139": 2.194}, "iao_charge": 1.73, "Zr 3d shift, eV": {"HSE06": 0.68, "r²SCAN": 0.65}}, {"atom": "Zr208", "place": "2.2 Å into the amorphous ZrO₂ from interface 2", "bonds_angstrom": {"O128": 2.088, "O286": 2.126, "O277": 2.151, "O125": 2.17, "O256": 2.178, "O200": 2.28, "O273": 2.326, "O173": 2.48}, "iao_charge": 1.58, "Zr 3d shift, eV": {"HSE06": 0.32, "r²SCAN": 0.33, "PBEsol": 0.32}, "parts_of_PBEsol's_shift_eV": {"initial_state": 0.32, "final_state": 0.0}}, {"atom": "Zr174", "place": "4.8 Å into the amorphous ZrO₂ from interface 2", "bonds_angstrom": {"O270": 2.016, "O193": 2.024, "O125": 2.027, "O172": 2.04, "O263": 2.303, "O279": 2.452}, "iao_charge": 1.63, "Zr 3d shift, eV": {"HSE06": 0.21, "r²SCAN": 0.18, "PBEsol": 0.18}, "parts_of_PBEsol's_shift_eV": {"initial_state": 0.15, "final_state": 0.03}}, {"atom": "Zr141", "place": "5.1 Å into the amorphous ZrO₂ from interface 3", "bonds_angstrom": {"O149": 2.032, "O167": 2.052, "O179": 2.105, "O246": 2.155, "O151": 2.197, "O244": 2.277, "O233": 2.424}, "iao_charge": 1.63, "Zr 3d shift, eV": {"HSE06": 0.0, "r²SCAN": 0.01, "PBEsol": 0.02}, "parts_of_PBEsol's_shift_eV": {"initial_state": 0.08, "final_state": -0.06}}, {"atom": "Zr136", "place": "3.7 Å into the amorphous ZrO₂ from interface 3", "bonds_angstrom": {"O226": 1.978, "O167": 2.044, "O124": 2.078, "O288": 2.095, "O238": 2.115, "O165": 2.378}, "iao_charge": 1.61, "Zr 3d shift, eV": {"HSE06": -0.22, "r²SCAN": -0.22, "PBEsol": -0.21}, "parts_of_PBEsol's_shift_eV": {"initial_state": -0.24, "final_state": 0.03}}, {"atom": "Zr204", "place": "2.8 Å into the amorphous ZrO₂ from interface 3", "bonds_angstrom": {"O240": 1.898, "O219": 2.039, "O193": 2.041, "O288": 2.094, "O137": 2.213}, "iao_charge": 1.64, "Zr 3d shift, eV": {"HSE06": -0.06, "r²SCAN": -0.06, "PBEsol": -0.04}, "parts_of_PBEsol's_shift_eV": {"initial_state": -0.16, "final_state": 0.12}}, {"atom": "Zr278", "place": "0.3 Å into the amorphous SiO₂ from interface 3", "bonds_angstrom": {"O157": 1.961, "O184": 2.042, "O235": 2.091, "O226": 2.15, "O191": 2.236, "O186": 2.272, "O145": 2.41}, "iao_charge": 1.66, "Zr 3d shift, eV": {"HSE06": 0.12, "r²SCAN": 0.14, "PBEsol": 0.14}, "parts_of_PBEsol's_shift_eV": {"initial_state": -0.06, "final_state": 0.2}}, {"atom": "Zr266", "place": "0.8 Å into the amorphous SiO₂ from interface 3", "bonds_angstrom": {"O184": 1.95, "O155": 1.995, "O187": 2.092, "O145": 2.124, "O219": 2.179, "O192": 2.492}, "iao_charge": 1.7, "Zr 3d shift, eV": {"HSE06": 0.53, "r²SCAN": 0.52, "PBEsol": 0.5}, "parts_of_PBEsol's_shift_eV": {"initial_state": 0.26, "final_state": 0.24}}], "agreement_of_the_functionals_on_those_shifts": {"margin": 0.1, "all methods": {"on_each_atom's_sign": {"agree": 6, "disagree": 0, "too_close_to_tell": 2}, "on_each_pair's_order": {"agree": 26, "disagree": 0, "too_close_to_tell": 2}}, "r²SCAN against HSE06": {"on_each_atom's_sign": {"agree": 6, "disagree": 0, "too_close_to_tell": 2}, "on_each_pair's_order": {"agree": 26, "disagree": 0, "too_close_to_tell": 2}, "mean_difference": -0.00375, "mean_absolute_difference_as_percent_of_the_mean_size": 5.1, "mean_absolute_difference_in_changes_between_atoms_as_percent_of_their_mean_size": 5.9}, "PBEsol against HSE06": {"on_each_atom's_sign": {"agree": 5, "disagree": 0, "too_close_to_tell": 2}, "on_each_pair's_order": {"agree": 19, "disagree": 0, "too_close_to_tell": 2}, "mean_difference": 0.00143, "mean_absolute_difference_as_percent_of_the_mean_size": 8.9, "mean_absolute_difference_in_changes_between_atoms_as_percent_of_their_mean_size": 8.4}}, "PBEsol's initial-state shifts of all the Zr atoms, with no hole": [{"layer": "amorphous ZrO₂", "bonded_to": "five O", "atoms": 2, "mean_eV": 0.11, "range_eV": [-0.16, 0.39]}, {"layer": "amorphous ZrO₂", "bonded_to": "six O", "atoms": 16, "mean_eV": -0.05, "range_eV": [-0.4, 0.26]}, {"layer": "amorphous ZrO₂", "bonded_to": "seven O", "atoms": 14, "mean_eV": -0.01, "range_eV": [-0.3, 0.34]}, {"layer": "amorphous ZrO₂", "bonded_to": "eight O", "atoms": 1, "mean_eV": 0.32}], "median minutes for one hole on 32 CPUs, with each functional starting from the last one's orbitals": {"PBEsol": 3.3, "r²SCAN": 7.1, "HSE06": 259.1}, "run_times": ["single points of the ground state in VASP, in PBEsol, then r²SCAN, then HSE06 (289 atoms): 2,953 s on 32 vCPUs (AMD EPYC).", "single points with a core hole and no empty bands in VASP, from PBEsol's ground state, in PBEsol, then r²SCAN, then HSE06, 8 runs (289 atoms): 12,309 to 24,364 s each on 32 vCPUs (AMD EPYC, Intel Xeon).", "single points with a core hole and no empty bands in VASP, from PBEsol's ground state, in PBEsol, then r²SCAN, 3 runs (289 atoms): 1,235 to 2,647 s each on 32 vCPUs (AMD EPYC)."]}